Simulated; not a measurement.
{"formula": "Ba6RhN2I3", "space_group": "C2/m", "property": "relaxed structure and formation energy", "method": {"name": "r²SCAN+rVV10", "program": "dft"}, "notes": ["A learned potential took the relaxation's first steps, and DFT finished it. No distortion of lower symmetry was looked for, except any that an order of spins or orbitals brings, so the crystal may be unstable against one.", "The values with spin–orbit coupling rest on a further run, with no atom moved. All the others leave it out.", "The hull is built from a list of measured and predicted phases of these elements, in the same method. Most of those were relaxed by a learned potential and then loosely by DFT, which in a few left the potential's cell as it was.", "In our tests the cohesive energies of 22 transition metals missed by 0.4 eV per atom on average, and a compound carries its elements' errors in proportion.", "A label such as Ba1 counts that element's sites, in the structure's order.", "The formation energy is relative to bcc Ba, fcc Rh, N₂ molecules and solid I₂.", "Our list of phases has no other structure of this formula, so none was compared.", "In our tests on compounds of Rh, Ir, Pd, Pt or Au with oxygen or a halogen, the gap in r²SCAN+rVV10 was typically 30 to 50% narrower than HSE06's, which may itself be too wide."], "structure": {"cell": {"a": 7.427, "b": 12.868, "c": 8.626, "beta": 106.7}, "sites": [["Ba", "4i", 0.296, 0, 0.8233], ["Ba", "8j", 0.237, 0.1778, 0.1786], ["Rh", "2a", 0, 0, 0], ["N", "4g", 0, 0.3329, 0], ["I", "2d", 0, 0.5, 0.5], ["I", "4h", 0, 0.162, 0.5]], "relaxed_in": "r²SCAN+rVV10", "before_relaxation": {"source": "a calculated one from the Alexandria database", "space_group": "C2/m", "cell": {"a": 7.572, "b": 13.115, "c": 8.777, "beta": 106.74}, "sites": [["Ba", "4i", 0.2956, 0, 0.8224], ["Ba", "8j", 0.2372, 0.1777, 0.1788], ["Rh", "2a", 0, 0, 0], ["N", "4g", 0, 0.3331, 0], ["I", "2d", 0, 0.5, 0.5], ["I", "4h", 0, 0.1628, 0.5]]}}, "values": {"formation_energy_eV_per_atom": -1.206, "energy_above_hull_meV_per_atom": 0, "cohesive_energy_eV_per_atom": 3.97, "band_gap_eV": 1.62, "gap_is_direct": false, "least_direct_gap_eV": 1.65, "density_g_per_cm3": 5.62, "volume_Å3_per_atom": 32.9, "magnetic_order": "none", "formation_energy_with_spin_orbit_eV_per_atom": -1.199, "band_gap_with_spin_orbit_eV": 1.6, "least_direct_gap_with_spin_orbit_eV": 1.6, "dimensions_of_bonding": 3, "is_polar": false, "nearest_neighbours_Å": {"Ba–N": 2.81, "Ba–Rh": 3.01, "Ba–I": 3.54}, "neighbours": {"Ba1": "2 N at 2.81 Å, 1 Rh at 3.01 Å, 3 I (1 at 3.54 and 2 at 3.67 Å) and 1 Ba at 3.63 Å", "Ba2": "2 N at 2.81 and 2.82 Å, 1 Rh at 3.02 Å, 3 I (1 at 3.55 and 2 at 3.69 Å) and 1 Ba at 3.65 Å", "Rh": "6 Ba (2 at 3.01 and 4 at 3.02 Å) [octahedron, angles 82 to 98°]", "N": "6 Ba (4 at 2.81 and 2 at 2.82 Å)", "I1": "6 Ba (2 at 3.54 and 4 at 3.69 Å)", "I2": "6 Ba (2 at 3.55, 2 at 3.67 and 2 at 3.69 Å)"}, "lowest_mixture_of_other_formulas": [{"formula": "Ba2NI", "space_group": "R-3m", "share_of_atoms": 0.556, "formation_energy_eV_per_atom": -1.312, "structure_is_by_analogy": true}, {"formula": "Ba3NI3", "space_group": "C2/m", "share_of_atoms": 0.194, "formation_energy_eV_per_atom": -1.707, "structure_is_from": "OQMD"}, {"formula": "Ba2Rh2I", "space_group": "R-3m", "share_of_atoms": 0.139, "formation_energy_eV_per_atom": -0.82, "structure_is_by_analogy": true}, {"formula": "Ba3Rh", "space_group": "C2/m", "share_of_atoms": 0.111, "formation_energy_eV_per_atom": -0.191, "structure_is_by_analogy": true}], "energy_above_that_mixture_meV_per_atom": -10}, "notes_on_the_results": {"notes": ["Through its 2 N and 3 I, each Ba shares edges with 8 Ba, and corners with 9 Ba (Ba–N/I–Ba 77 to 180°). That count leaves out Rh.", "No moments survive from a start with parallel spins.", "The band gap is indirect, from a point near k = (0.52, 0.03, 0.07) to the zone-boundary point k = (0, 0, 0.5). The least direct gap lies at the zone-boundary point k = (0, 0, 0.5). Here k is in the reciprocal axes of the conventional cell."], "on_the_method": {"known_error": "On compounds with a large volume per atom in our tests, it missed measured formation enthalpies by 0.06 eV per atom and volumes by 1.7% on average. Its competing phases and elements may have used any of our builds. Put on one zero, their energies agreed within 0.13 meV per atom in nine of ten, but about one magnetic run in fifty ended in another state."}}, "run_times": {"relaxation_and_ground_state": ["The learned potential PET-MAD, first guess at the structure, which DFT may not use (12 atoms): 10 s on 4 vCPUs (AMD EPYC).", "r²SCAN+rVV10 single point, 2 runs (12 atoms): 16 s (18 k-points) and 37 s (3×3×3 k-mesh, spin-polarised) on 4 vCPUs (Intel Xeon).", "r²SCAN+rVV10 single point (12 atoms, 100 k-points): 4 s on 16 vCPUs (AMD EPYC).", "r²SCAN+rVV10 relaxation (12 atoms, 3×3×3 k-mesh, 5 steps): 6 s on 16 vCPUs (AMD EPYC).", "r²SCAN+rVV10 single point with band energies, 2 runs (12 atoms, 3×3×3 k-mesh): 6 s (bands at 60 k-points) and 18 s (bands at 77 k-points) on 16 vCPUs.", "r²SCAN+rVV10 single point with band energies (12 atoms, 3×3×3 k-mesh, bands at 17 k-points): 28 s on 4 vCPUs (Intel Xeon).", "r²SCAN+rVV10+SOC single point with band energies (12 atoms, 18 k-points, bands at 9 k-points): 7 s on 16 vCPUs (AMD EPYC).", "Together these used 17 vCPU-minutes."]}}